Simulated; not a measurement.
{"formula": "Ti2Ir2BiAs", "space_group": "Pm", "property": "point defect", "of": {"defect": "N on As's site", "site": ["As", "1a", 0.9938, 0, 0.5134]}, "method": {"name": "DD-RSH-CAM supercell at one k-point, with the atoms held where r²SCAN left them after a search in PBEsol, and corrected for its size", "program": "Our DFT code for the hybrid's energies, with VASP 6.6.1 for the search and the defect's orbitals, our DFT code for the band gap and the permittivities, and pydefect 0.10.1 for the correction", "known_error": "This sort of defect wasn't checked systematically, but donors' levels deeper than 0.1 eV were 0.4 eV from measured ones on average, and anion vacancies' 0.2 eV. Those checks against measurement, and any on this hybrid's levels in the notes, took its energies from VASP, and weren't repeated with our DFT code's, which are used here."}, "notes": ["This method has missed carriers that trap themselves on low-spin Co in its oxides, so it may miss one on Ir here, and a level near a band edge may in truth be deeper.", "An electron that might trap itself beside it wasn't sought. Only the nearest neighbours are listed, so longer bonds may be left out.", "The remaining notes are on the crystal's structure and ground state.", "With spin–orbit coupling a gap in r²SCAN is usually too narrow, so it needn't be nearer the real one than the gap without."], "caution": "Some of these results are doubtful; see the notes after them.", "structure": {"cell": {"a": 10.539, "b": 4.289, "c": 10.606, "beta": 109.55}, "sites": [["Ti", "1a", 0, 0, 0], ["Ti", "1a", 0.2403, 0, 0.7553], ["Ti", "1a", 0.489, 0, 0.5099], ["Ti", "1a", 0.748, 0, 0.2739], ["Ti", "1b", 0.1194, 0.5, 0.3985], ["Ti", "1b", 0.3729, 0.5, 0.1353], ["Ti", "1b", 0.6128, 0.5, 0.8787], ["Ti", "1b", 0.8736, 0.5, 0.635], ["Ir", "1a", 0.0018, 0, 0.7563], ["Ir", "1a", 0.238, 0, 0.5174], ["Ir", "1a", 0.5071, 0, 0.2729], ["Ir", "1a", 0.7437, 0, 0.0078], ["Ir", "1b", 0.1239, 0.5, 0.1172], ["Ir", "1b", 0.3595, 0.5, 0.8732], ["Ir", "1b", 0.604, 0.5, 0.6242], ["Ir", "1b", 0.8728, 0.5, 0.4009], ["Bi", "1a", 0.2441, 0, 0.2622], ["Bi", "1a", 0.4926, 0, 0.0118], ["Bi", "1a", 0.7433, 0, 0.7555], ["Bi", "1b", 0.8746, 0.5, 0.1407], ["As", "1a", 0.9938, 0, 0.5134], ["As", "1b", 0.1202, 0.5, 0.8783], ["As", "1b", 0.3651, 0.5, 0.6342], ["As", "1b", 0.6203, 0.5, 0.39]], "relaxed_in": "r²SCAN", "starting_structure": "a calculated one from the Open Quantum Materials Database"}, "values": {"host_band_gap_eV": 1.02, "stable_charges": [0, -1, -2, -3], "transition_levels": [{"charges": "0/-1", "above_valence_band_eV": null, "below_conduction_band_eV": null}, {"charges": "-1/-2", "above_valence_band_eV": null, "below_conduction_band_eV": null}, {"charges": "-2/-3", "above_valence_band_eV": 0.61, "below_conduction_band_eV": 0.41}]}, "ground_state": {"method": "r²SCAN", "program": "our DFT code", "energy_above_hull_meV_per_atom": 69, "magnetic_order": "none"}, "notes_on_the_results": {"notes": ["Charges from +2 to −4 were calculated, in a supercell of 72 atoms whose images lie 10.5 Å apart. There, at one mean-value k-point, away from Γ, VASP relaxed 32 defect structures with PBEsol, and then, with r²SCAN, the best at each charge that the defect held. A relaxation stops, often at its first step in the second functional, once it is predicted to gain under 4 meV more in the first or 8 meV in the second, and that gain is counted. One that runs out of steps may have up to 50 meV left. The size correction (after Kumagai and Oba) uses a static permittivity of 27. Of three sites it is on the one that is lowest at a charge of 0, by 0.08 and 0.20 eV in PBEsol. Its other charges were started only there, and on another site its levels may differ. Of the four sites that As has, only three were calculated.", "VASP then ran DD-RSH-CAM on five of the defect's structures and on the perfect cell, with the atoms held. Those are the states that were stable in r²SCAN or might become so, and the hybrid hasn't tested any other charge. The valence-band top is the perfect cell's highest level, moved by r²SCAN's step from its k-point to the true top, and the gap of 1.0 eV is DD-RSH-CAM's by our DFT code. These values leave out spin–orbit coupling, which narrows the ground state's gap by 0.12 eV. DD-RSH-CAM's share of exact exchange falls from 100% at short range to 5% at long range, which is the inverse of the crystal's electronic permittivity, and is half way between at 0.3 Å. Where a band edge is made of d levels whose shell isn't full, DD-RSH-CAM's gap can be far too wide: by 1 to 3 eV in the monoxides from MnO to NiO (Liu et al., 2020, J. Phys.: Condens. Matter 32, 015502). In our tests it is 0.7 eV too wide in TiO₂, whose shell is empty, and in LiCoO₂, whose cobalt has no moment, it is 6.5 eV where HSE06 gives 4.2. Our DFT code then ran each of VASP's DD-RSH-CAM supercells again, with its own PAW files, starting from VASP's spins, and sought no other spin. The hybrid's energies and forces, the potentials for its size corrections and the perfect cell's levels are all our DFT code's. VASP's runs give only the shapes and heights of the defect's orbitals, which decide whether a state counts, and the atoms' shares of the spin.", "A carrier is widely spread in the hybrid. In so small a cell its exchange with itself and the size correction then make its level too deep, so that isn't settled. In our tests such acceptors came out 0.15 to 0.35 eV deeper than measured.", "As the Fermi level rises through the gap, the defect's charge goes from 0 to −1, then −2, then −3. (0/−1) isn't settled, and came out 0.18 eV above the valence-band top and 0.84 eV below the conduction-band bottom. (−1/−2) isn't settled, and came out 0.44 eV above the valence-band top and 0.58 eV below the conduction-band bottom. (−2/−3) lies 0.61 eV above the valence-band top and 0.41 eV below the conduction-band bottom. No positive state was found to be stable in the gap.", "Counting from the valence-band top, the study from r²SCAN's energies, in HSE06's gap of 1.2 eV, has (0/−1) at 0.10 eV; (−1/−2) at 0.33 eV; (−2/−3) at 0.77 eV. That puts (0/−1) 1.15 eV, (−1/−2) 0.91 eV and (−2/−3) 0.47 eV below HSE06's conduction-band bottom. Not all of that study's levels are settled.", "At a charge of 0, it has 3 Ti at 1.88 to 2.92 Å and 2 Ir at 2.18 to 2.34 Å, where As had 4 Ir at 2.55 to 2.58 Å and 6 Ti at 2.96 to 2.99 Å (of which 3 Ti are now 3.66 to 4.28 Å away and 2 Ir are now 3.17 to 3.93 Å away), and lies 1.3 Å off the site, and one Ti atom has moved 0.8 Å towards the defect's site. At a charge of −1, with one unpaired electron and 64% of the atoms' spin on four Ti, it has 3 Ti at 1.88 to 2.87 Å and 2 Ir at 2.20 to 2.35 Å, where As had 4 Ir at 2.55 to 2.58 Å and 6 Ti at 2.96 to 2.99 Å (of which 3 Ti are now 3.68 to 4.27 Å away and 2 Ir are now 3.17 to 3.94 Å away), and lies 1.3 Å off the site, and one Ti atom has moved 0.8 Å towards the defect's site. At a charge of −2, it has 3 Ti at 1.87 to 2.80 Å and 2 Ir at 2.19 to 2.38 Å, where As had 4 Ir at 2.55 to 2.58 Å and 6 Ti at 2.96 to 2.99 Å (of which 3 Ti are now 3.68 to 4.32 Å away and 2 Ir are now 3.20 to 3.93 Å away), and lies 1.4 Å off the site, and one Ti atom has moved 0.9 Å towards the defect's site. At a charge of −3, with one unpaired electron and 31% of the atoms' spin on one Ti, it has 3 Ti at 1.87 to 2.80 Å and 2 Ir at 2.19 to 2.39 Å, where As had 4 Ir at 2.55 to 2.58 Å and 6 Ti at 2.96 to 2.99 Å (of which 3 Ti are now 3.69 to 4.21 Å away and 2 Ir are now 3.22 to 3.95 Å away), and lies 1.4 Å off the site, and one Ti atom has moved 0.9 Å towards the defect's site.", "At a charge of 0 and −1 a carrier has a wide orbital, which in so small a cell gains up to 0.09 eV too much by exchange with itself, so it may be bound that much less.", "The remaining notes are on the crystal's structure and ground state.", "The ground state's band edges weren't searched for again with spin–orbit coupling, so its gap with that may be too wide.", "Spin–orbit coupling narrows the gap in r²SCAN little, if at all. In our tests on such compounds of Pb, Bi or Po, that gap was typically 20 to 30% narrower than HSE06's, which may itself be too wide."]}, "run_times": {"this_property": ["Our DFT code, r²SCAN DFPT permittivity and Born charges with their ground state (24 atoms, 63 k-points, 250-point k-mesh for the density and further k-points of its own for the field's response): 6.8 min on 16 vCPUs (AMD EPYC).", "Our DFT code, RPA@r²SCAN dielectric matrix at one q-point with its ground state (24 atoms, 2 k-points, 1,885 empty bands, 150 eV screening cutoff): 2.1 min on 16 vCPUs (Intel Xeon).", "Our DFT code, DD-RSH-CAM single point (24 atoms, 48 k-points): 16 min on 32 vCPUs (AMD EPYC).", "Our DFT code, DD-RSH-CAM's screened stand-in single point with band energies (24 atoms, 48 k-points, bands at 1 k-point): 12 min on 32 vCPUs (AMD EPYC).", "Our DFT code, r²SCAN single point (24 atoms, 24 k-points): 58 s on 4 vCPUs (Intel Xeon).", "Our DFT code, HSE06 single point with band energies (24 atoms, 48 k-points, bands at 1 k-point): 7.2 min on 32 vCPUs (Intel Xeon).", "Our DFT code, r²SCAN single point with band energies (24 atoms, 48 k-points, bands at 4 k-points): 12 s on 16 vCPUs (AMD EPYC).", "Our DFT code, r²SCAN DFPT Γ-point phonons, permittivity and Born charges with their ground state (24 atoms, 63 k-points, 250-point k-mesh for the density and further k-points of its own for the field's response): 12 min on 16 vCPUs (AMD EPYC).", "pydefect, finite-size charge corrections, 40 runs: 1 to 5 s each on 4 vCPUs, summing to 1.7 min.", "Our DFT code, DD-RSH-CAM single point of a supercell, 6 runs (72 atoms, 1 k-point): from 5.5 min to 18 min (spin-polarised) on 4 vCPUs (Intel Xeon), summing to 60 min.", "Its runs, timed or not, include those on the perfect crystal, and the semilocal search for the defect's structures."]}}